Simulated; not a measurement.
{"formula": "Sr2MgSbAs", "space_group": "Cmc2_1", "property": "piezoelectric response", "method": {"name": "r²SCAN+rVV10, from the Berry phases and stresses of strained cells, the Born charges and the vibrations at Γ, at 0 K, with the response to a field in r²SCAN", "program": "dft", "known_error": "In our tests of r²SCAN on three crystals like wurtzite, d₃₃ was 2 to 20% from the measured one, and a soft crystal's coefficients, or those whose electrons' and atoms' parts largely cancel, can be much further off."}, "notes": ["The coefficients are the independent ones of one domain, in Voigt's notation, with x along a and y in the plane of a and b. e is for a held strain, and d for a free crystal. Both change sign in the inverted crystal.", "The values leave out spin–orbit coupling.", "The remaining notes are on the crystal's structure and ground state.", "The gap in r²SCAN+rVV10 is typically 20 to 30% too narrow, by our tests."], "values": {"largest_longitudinal_e_C_per_m2": 0.4, "largest_longitudinal_d_pC_per_N": 9.9, "largest_shear_d_pC_per_N": 18.8, "size_of_hydrostatic_d_pC_per_N": 1.3, "largest_longitudinal_g_mV_m_per_N": 75.6, "largest_thickness_coupling_k2_percent": 1.9, "largest_shear_thickness_coupling_k2_percent": 4.9, "largest_clamped_film_e31f_C_per_m2": 0.46, "largest_harvesting_figure_GPa": 1.7, "e_C_per_m2": {"e15": 0.03, "e24": -0.35, "e31": 0.17, "e32": -0.4, "e33": 0.16}, "d_pC_per_N": {"d15": 1.0, "d24": -18.8, "d31": 3.3, "d32": -9.0, "d33": 4.3}, "elastic_constants_GPa": {"C11": 86.4, "C12": 26.3, "C13": 28.1, "C22": 65.7, "C23": 22.9, "C33": 63.5, "C44": 18.5, "C55": 34.8, "C66": 32.4}}, "structure": {"cell": {"a": 4.555, "b": 17.025, "c": 8.041}, "sites": [["Sr", "4a", 0, 0.0393, 0], ["Sr", "4a", 0, 0.2129, 0.3603], ["Mg", "4a", 0, 0.403, 0.1572], ["Sb", "4a", 0, 0.4332, 0.7966], ["As", "4a", 0, 0.1697, 0.7377]], "relaxed_in": "r²SCAN+rVV10", "starting_structure": "a calculated one from the Open Quantum Materials Database"}, "ground_state": {"method": "r²SCAN+rVV10", "program": "dft", "energy_above_hull_meV_per_atom": 5, "magnetic_order": "none"}, "notes_on_the_results": {"notes": ["The longitudinal e is largest in size along (x, y, z) = (0.00, 0.84, 0.54), at −0.40 C/m². Of that, +0.04 comes from the electrons with the atoms held, and −0.44 from the atoms' shifts.", "A plate's most nearly longitudinal thickness vibration has a coupling k² of up to 1.9%, with the plate's normal along (x, y, z) = (0.00, 0.83, 0.56). Along it, the static permittivity with the cell held is 14.2, and the stiffness against stretching is 63 GPa. A shear thickness vibration's k² is up to 4.9%, with the normal along b. Its motion is along (x, y, z) = (0.00, 0.00, 1.00), with an e of 0.35 C/m² in size and a stiffness at zero field of 18.5 GPa. The static permittivity along that normal is 14.3.", "In a film that its substrate holds in the plane, the transverse coefficient e₃₁,f, which is the charge on its faces for a stretch in the plane, is up to 0.46 C/m² in size, with the film's normal along c. With that normal, e₃₁,f is −0.46 C/m² for a stretch along (x, y, z) = (0.00, 1.00, 0.00), against +0.10 for one across that. Of the −0.46, +0.03 comes from the electrons with the atoms held, and −0.49 from the atoms' shifts, to which the vibration at 156 cm⁻¹ (66% As and 28% Sr, by kinetic energy) gives −0.30. The harvesting figure e₃₁,f²/ε is up to 1.7 GPa, with the normal along c, where the film's relative permittivity is 14.0.", "In size, the largest longitudinal d is 9.9 pC/N, along (x, y, z) = (0.00, 0.84, 0.54). The largest voltage coefficient g of a plate with electrodes on its faces, which is d over the free crystal's permittivity, both along its normal, is 75.6 mV m/N, along (x, y, z) = (0.00, 0.84, 0.54). The largest shear coefficient of any cut is 18.8 pC/N in size, with the field along b, and the shear in a plane that contains the field. The hydrostatic coefficient, which is the polarisation that an equal pressure on all sides gives, is 1.3 pC/N in size. For a field along the polar axis, in whichever sense gives the larger result, the least of the three principal strain coefficients is −4.3 pC/N."]}, "run_times": {"this_property": ["r²SCAN+rVV10 finite-difference Γ-point phonons with their ground state (10 atoms, 80 k-points): 96 s on 16 vCPUs (AMD EPYC).", "r²SCAN DFPT permittivity and Born charges with their ground state (10 atoms, 80 k-points, further k-points of its own for the field's response): 62 s on 16 vCPUs (AMD EPYC).", "r²SCAN+rVV10 single point with Berry-phase polarisation, 7 runs (10 atoms, 256 k-points): 15 to 24 s each on 16 vCPUs (AMD EPYC), summing to 2.3 min.", "Together these used 78 vCPU-minutes."]}}